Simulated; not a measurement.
{"material": "amorphous Ge₈Se₆₅Te₂₇", "family": "infrared chalcogenide glasses", "design": {"base": "Se", "second": "Ge", "second_percent": 8, "third": "Te", "third_percent": 27, "fourth": null, "fourth_percent": 0}, "nominal_atomic_percent": {"Ge": 8.0, "Se": 65.0, "Te": 27.0}, "method": "One cell of this glass. A learned potential (a NEP) made a melt of about 100 atoms at 1400 K. The DFT code then cooled it on r²SCAN+rVV10's own forces, from 1200 to 300 K at 14 K/ps under 0.3 GPa, at Γ, with large-core PAW datasets, a cutoff of 300 eV, a smearing of 0.15 eV, steps of 10 fs and a loose convergence of the electrons. It then relaxed the atoms and the volume at 0 K, with its usual datasets. One cell's values scatter about the glass's. The load was chosen to bring six trial glasses near their measured densities when a learned potential cooled them. So fast a quench leaves more disorder than a real glass has, and the composition may really crystallise or unmix. The DFT code calculated the cells in r²SCAN+rVV10 at Γ, without spin. A cell counts as relaxed if no force is over 0.15 eV/Å. A learned potential proposes how the ions follow a strain or a field, and directions in which it slides are pinned. That can leave one cell's modulus a fifth too high. The moduli are Voigt's averages, an upper bound. Neighbours are counted within 0.4 Å of the sum of their covalent radii but not across four-membered rings, and their means are over the atoms. The mean bond length averages each kind of bond's median. The formation energy is from the elements' crystals, in the same build and at the same cutoff but on their own k-meshes, with no correction. The electrons' responses are plain r²SCAN's. ε∞ and the Born charges are by perturbation theory, on a shifted 2×2×2 mesh. The spectrum is the DFT code's, of independent electrons on a 2×2×2 mesh, with the empty bands raised by HSE06's shift. Tauc's line is fitted where α is 100,000 to 400,000 per cm. The index is at 1550 nm, from that spectrum alone. The index leaves out the defects' absorption, below the Tauc gap or under 0.25 eV in r²SCAN. From that cut up to the foot of the range of Tauc's fit, or to 0.2 eV above the cut if that is higher, ε₂ is capped by a curve of Tauc's form, (1 − cut/E)², which is scaled to meet the spectrum there, so that ε₂ falls to zero with no step. That shape is a choice. The cut, and the share of ε₂ that the cap keeps, are the whole glass's. A nearly gapless cell's index can be a fifth from the others'. In plain r²SCAN this cell's gap is 0.96 eV at Γ, but 0.85 eV on the spectrum's mesh, so a gap at Γ overstates its band gap.", "check_against_measurements": "None of these values has been checked against measurements.", "atoms_in_the_cell": {"Ge": 8, "Se": 65, "Te": 27}, "density_g_per_cm3": 4.717, "youngs_modulus_gpa": null, "mean_coordination": 2.24, "mean_bond_length_angstrom": 2.499, "formation_energy_ev_per_atom": 0.018, "static_dielectric_constant": 13.758, "refractive_index": 3.037, "tauc_gap_ev": 1.24, "bulk_modulus_gpa": null, "shear_modulus_gpa": null, "electronic_dielectric_constant": 9.291, "hse06_gap_between_levels_at_gamma_ev": 1.383, "failures": [], "structure_relaxed_by_dft": {"cubic_cell_side_angstrom": 14.774, "positions_angstrom": {"Ge": [[14.496, 2.39, 14.376], [7.418, 10.461, 2.551], [2.023, 6.988, 2.961], [0.383, 4.119, 9.089], [2.494, 7.289, 6.507], [4.983, 13.69, 8.491], [7.172, 9.609, 13.77], [9.07, 3.922, 4.069]], "Se": [[12.62, 5.122, 14.444], [4.068, 6.156, 2.057], [4.08, 5.479, 6.771], [8.098, 11.59, 7.473], [12.57, 1.402, 8.076], [10.438, 0.376, 5.342], [12.968, 4.945, 8.442], [4.876, 6.416, 10.408], [12.184, 8.857, 3.104], [14.72, 10.866, 6.844], [3.626, 5.248, 14.717], [8.712, 0.079, 2.833], [7.958, 12.62, 5.366], [6.472, 6.435, 12.134], [4.579, 9.991, 7.438], [10.226, 12.967, 13.735], [0.415, 3.972, 12.807], [1.568, 7.614, 12.535], [8.453, 4.222, 9.822], [13.223, 13.959, 7.714], [12.455, 7.975, 11.42], [9.217, 11.21, 3.927], [5.261, 9.775, 12.327], [1.323, 0.81, 0.306], [6.67, 0.278, 7.438], [5.909, 2.384, 4.099], [8.907, 4.918, 0.682], [9.301, 2.944, 1.88], [12.47, 1.251, 13.605], [5.455, 11.051, 3.701], [11.942, 1.111, 10.307], [9.213, 2.903, 11.619], [6.782, 4.581, 4.299], [10.237, 6.058, 6.472], [0.499, 5.52, 4.095], [1.713, 3.238, 7.312], [0.82, 12.597, 10.243], [5.557, 2.294, 11.407], [0.058, 2.287, 5.838], [5.902, 6.77, 7.462], [0.532, 7.829, 1.289], [1.586, 5.941, 9.89], [7.384, 11.487, 0.4], [1.69, 13.124, 2.893], [0.993, 13.546, 12.371], [6.867, 7.728, 5.426], [0.206, 6.662, 6.137], [10.637, 13.657, 2.056], [12.68, 0.437, 4.566], [12.993, 10.162, 14.397], [2.713, 8.832, 8.324], [10.905, 6.219, 0.76], [10.601, 5.769, 4.146], [7.138, 14.673, 1.028], [1.86, 8.953, 14.476], [13.735, 12.113, 5.071], [3.546, 0.437, 9.634], [7.956, 8.146, 2.279], [4.444, 3.013, 0.405], [9.265, 9.366, 12.637], [3.011, 8.506, 4.503], [6.851, 7.608, 0.232], [13.822, 3.843, 1.369], [6.388, 12.656, 10.129], [2.804, 14.738, 4.252]], "Te": [[3.319, 1.479, 13.502], [10.641, 12.668, 7.887], [11.539, 10.521, 9.52], [9.39, 11.789, 11.66], [0.434, 2.19, 10.875], [9.74, 2.632, 6.257], [12.287, 0.836, 2.054], [4.983, 1.93, 6.417], [13.182, 13.583, 13.044], [3.685, 12.253, 6.714], [10.922, 9.72, 1.013], [9.015, 8.319, 6.551], [1.228, 14.595, 8.667], [3.328, 12.738, 0.938], [13.809, 12.239, 0.886], [12.849, 9.236, 7.388], [4.877, 12.275, 12.153], [3.596, 4.198, 10.764], [12.125, 5.472, 10.738], [14.267, 10.332, 3.265], [8.74, 6.513, 10.872], [7.112, 3.063, 13.236], [14.771, 8.933, 11.068], [4.046, 10.246, 1.713], [8.437, 0.435, 13.696], [9.693, 14.701, 9.779], [1.607, 2.186, 3.844]]}}, "notes_on_the_results": {"why_null": "Values of youngs_modulus_gpa, bulk_modulus_gpa and shear_modulus_gpa that aren't known to be sound are left out."}, "run_times": ["melt and quench on a learned NEP in LAMMPS, and an anneal on PET-MAD-S 1.6, of which only 4 hot melts are used here, 6 runs (100 atoms): 1,018 to 1,848 s each on 4 vCPUs (AMD EPYC).", "r²SCAN+rVV10 dynamics in the DFT code, for one of a quench's four stages, 16 runs (100 atoms): 173 to 280 s each on one H100.", "r²SCAN+rVV10 relaxation, 4 runs (100 atoms): 310 to 757 s each on 8 vCPUs (Intel Xeon).", "r²SCAN optical spectrum and HSE06 levels in the DFT code, 4 runs (100 atoms): 139 to 216 s each on 16 vCPUs (AMD EPYC, Intel Xeon).", "r²SCAN+rVV10 elastic constants in the DFT code, with the ions' moves proposed by the learned potential PET-MAD-S 1.6, 3 runs (100 atoms): 228 to 501 s each on 16 vCPUs (AMD EPYC).", "elastic constants in the DFT code, with no result: 278 s on 16 vCPUs (Intel Xeon).", "r²SCAN response to a field in the DFT code, 3 runs (100 atoms): 24 to 26 s each on one H100.", "r²SCAN+rVV10 force constants in the DFT code, along moves proposed by the learned potential PET-MAD-S 1.6, 3 runs (100 atoms): 147 to 159 s each on 16 vCPUs (AMD EPYC)."]}